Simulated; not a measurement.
{"formula": "C6H12O2N2", "space_group": "P-1", "property": "electric field gradients and quadrupole couplings", "method": {"name": "r²SCAN+rVV10", "program": "dft", "known_error": "In our tests on 74 crystals, 83 quadrupole couplings of various elements lay typically 10% from the measured ones, and within 25% four times in five, though small ones can be far off."}, "notes": ["The gradients are for atoms at rest. Vzz is the tensor's principal value of largest size. A coupling is the size of eQVzz/h, for the isotope's tabulated quadrupole moment Q (Stone, IAEA, INDC(NDS)-0833, 2021). A site's number counts its element's sites in the structure's order.", "Our tests had no ²H, and no ¹⁴N in a molecule. Where water or a CH₃, NH₃ or NH₄ group turns, a measured coupling is an average, and can be far smaller.", "The remaining notes are on the crystal's structure and ground state.", "In a crystal of molecules, the gap in r²SCAN+rVV10 was typically 35 to 45% narrower than by G₀W₀ in our tests."], "caution": "Some of these results are doubtful; see the notes after them.", "values": {"sites": {"C1": {"Vzz_1e21_V_per_m2": -0.6, "asymmetry": 0.89}, "C2": {"Vzz_1e21_V_per_m2": 4.08, "asymmetry": 0.4}, "C3": {"Vzz_1e21_V_per_m2": 0.6, "asymmetry": 0.3}, "H1": {"Vzz_1e21_V_per_m2": 2.73, "asymmetry": 0.02, "isotope": "2H", "quadrupole_coupling_size_MHz": 0.188, "highest_NQR_line_MHz": 0.142}, "H2": {"Vzz_1e21_V_per_m2": 2.75, "asymmetry": 0.03, "isotope": "2H", "quadrupole_coupling_size_MHz": 0.19, "highest_NQR_line_MHz": 0.144}, "H3": {"Vzz_1e21_V_per_m2": 2.66, "asymmetry": 0.04, "isotope": "2H", "quadrupole_coupling_size_MHz": 0.184, "highest_NQR_line_MHz": 0.14}, "H4": {"Vzz_1e21_V_per_m2": 2.93, "asymmetry": 0.19, "isotope": "2H", "quadrupole_coupling_size_MHz": 0.203, "highest_NQR_line_MHz": 0.162}, "H5": {"Vzz_1e21_V_per_m2": 2.72, "asymmetry": 0.04, "isotope": "2H", "quadrupole_coupling_size_MHz": 0.188, "highest_NQR_line_MHz": 0.143}, "H6": {"Vzz_1e21_V_per_m2": 3.29, "asymmetry": 0.16, "isotope": "2H", "quadrupole_coupling_size_MHz": 0.227, "highest_NQR_line_MHz": 0.18}, "O": {"Vzz_1e21_V_per_m2": -13.4, "asymmetry": 0.51, "isotope": "17O", "quadrupole_coupling_size_MHz": 8.3, "highest_NQR_line_MHz": 2.38}, "N": {"Vzz_1e21_V_per_m2": -6.15, "asymmetry": 0.29, "Vzz_axis": "at 89° to the line to its nearest atom, an H", "isotope": "14N", "quadrupole_coupling_size_MHz": 3.04, "highest_NQR_line_MHz": 2.5}}}, "structure": {"cell": {"a": 5.066, "b": 5.346, "c": 6.978, "alpha": 66.83, "beta": 85.87, "gamma": 72.36}, "sites": [["C", "2i", 0.0441, 0.4418, 0.4154], ["C", "2i", 0.1025, 0.7751, 0.808], ["C", "2i", 0.1901, 0.6259, 0.6592], ["H", "2i", 0.1158, 0.5959, 0.2829], ["H", "2i", 0.2213, 0.2488, 0.4753], ["H", "2i", 0.2778, 0.7628, 0.5254], ["H", "2i", 0.2448, 0.9489, 0.9761], ["H", "2i", 0.3611, 0.4312, 0.7357], ["H", "2i", 0.4994, 0.788, 0.8425], ["O", "2i", 0.1434, 0.1568, 0.1446], ["N", "2i", 0.2991, 0.8361, 0.8825]], "relaxed_in": "r²SCAN+rVV10", "starting_structure": "a measured one from the Crystallography Open Database"}, "ground_state": {"method": "r²SCAN+rVV10", "program": "dft", "energy_above_hull_meV_per_atom": 61, "magnetic_order": "none"}, "notes_on_the_results": {"notes": ["By Löwdin's projections, N's p orbital along the axis of Vzz holds 1.63 electrons, and the two across it 1.30 each on average. These counts move charge from anions to cations, so they compare only between sites with like neighbours, and to about 0.03 electron. In our tests such counts followed large changes of a gradient, but not always those of about 10%.", "Where the asymmetry is near 1, Vzz's sign and axis say little.", "The remaining notes are on the crystal's structure and ground state.", "Its volume ends 9% smaller than in the measured structure from which it began. The calculation leaves out thermal and zero-point expansion.", "Learned potentials relaxed some other structures of this formula and put them higher, and DFT didn't calculate them, so one may still be lower."]}, "run_times": {"this_property": ["r²SCAN+rVV10 single point with electric field gradients (22 atoms, 240 k-points): 8 s on 16 vCPUs (AMD EPYC).", "r²SCAN+rVV10 single point (22 atoms, 240 k-points): 10 s on 16 vCPUs (AMD EPYC).", "Together these used 4.8 vCPU-minutes."]}}